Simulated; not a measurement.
{"material": "Sc on InAs(110)", "family": "semiconductors under one contact", "design": {"semiconductor": "InAs", "face": "(110)", "contact": "Sc"}, "name": "Sc on InAs(110)", "semiconductor": "InAs", "semiconductor_face": "(110)", "contact": "Sc", "contact_structure": "hcp", "contact_space_group": "P6_3/mmc", "spin": "none, so any magnetic order is left out", "terminating_element": null, "segregated_element": null, "method": "Periodic cells of alternating semiconductor and contact, each with two interfaces and its own orientation of the contact, which takes the strain. The learned potential PET-MAD chose each cell's endings and arrangement. Our DFT code then relaxed all but the semiconductor's middle in r²SCAN (PAW, 480 eV). A barrier joins r²SCAN's Fermi level to the bulk's HSE06 band edges through the electrostatic potential in that middle, with spin–orbit coupling in the valence edge. It and the interface energy are means of the cell's two interfaces. The interface energy is against the bulk semiconductor and the strained contact, whose strain energy is the learned potential's, at the chemical potentials given, which are in the middle of any range that is left free, and against the pure element for any added atoms. That with no reservoir has each cell at the potentials that favour it least, of those that the two crystals allow. A relaxation has settled once its forces are under 0.12 eV/Å and the next step promises under 0.03 eV, or once they are under 0.35 eV/Å and two steps have gained under 0.03 eV.", "check_against_measurements": {"summary": "The calculated electron barriers were compared with 84 published values, for cleanly laid metals and a few silicides on 16 semiconductors, and their difference between two semiconductors under one contact was 0.42 eV off (root mean square), or 0.38 eV without two partly finished cases. Diamond, SiC, GaN and ZnO were then set aside, as their barriers had been 0.6 to 1.2 eV off in separate checks of changing the contact, and on the other eleven it was 0.30 eV off, against 0.58 eV for predicting none, with barriers that were 0.16 eV too low on average, and nearly 0.4 eV on ZnS, ZnTe and CdTe. The difference between two contacts on one III–V crystal was worse than predicting none, and so was that between two nitrides or other such compounds on Si or Ge. On Ge, counting a later comparison, six of the seven contacts that were calculated under 0.35 eV measure 0.49 to 0.60. The ordered alloys, InAs, GaSb, AlSb, AlP, BP, BAs, BeTe, CdSe, the polar faces of CdS, compound contacts on any of these but Si and Ge, hole barriers, interface energies and the effect of changing the face are unchecked.", "properties": {"electron barrier": {"bar": "missed, with an error in a change of 0.42 eV, against a bar of 0.40 and 1.50 for predicting no change, once two partly finished cases are counted", "least_change_taken_as_resolved": "0.45 eV"}}, "failed": {"a barrier's change between two contacts on one III–V crystal": "an error in a change of 0.22 eV, against a bar of 0.40 and 0.17 for predicting no change", "a barrier's change between two nitrides or other such compounds on Si or Ge": "an error in a change of 0.36 eV, against a bar of 0.40 and 0.26 for predicting no change"}}, "notes": ["arsenic's chemical potential is against its layers as r²SCAN relaxed them, which lie much further apart than in grey arsenic", "every interface is clean and at 0 K; the search lets the outer 3 to 4 Å of each crystal mix, which for a reactive metal can take up most or all of the contact, as that may be only 11 Å thick", "the search is short and can miss the lowest arrangement, and the barriers have no image lowering or band bending", "the k-mesh is shifted to leave out the zone's centre, so states at a band's very edge aren't sampled; a negative barrier means that the Fermi level lies in the band, and its size is rough", "VASP supplied the band edges' small steps from the k-mesh to the true extrema, and the spin–orbit shift"], "caution": "Some of these results are doubtful; see the notes after them.", "electron_barrier_eV": -0.71, "hole_barrier_eV": 0.96, "hse06_band_gap_eV": 0.25, "interface_energy_J_per_m2": -3.04, "interface_energy_with_no_reservoir_J_per_m2": -2.76, "values_are": "means over the cells", "cells_without_a_result": 0, "barrier_standard_error_eV": 0.08, "barrier_standard_error_is": "from the 0.14 eV by which such a contact's cells usually scatter", "chemical_potentials_against_the_elements_eV": {"In": -0.39, "As": -0.39, "Sc": 0.0}, "cells": [{"contact_face": "(10-11)", "contact_strains_percent": [5.6, -5.1], "area_angstrom2": 79.1, "formula": "As45In38Sc49", "electron_barrier_eV": -0.63, "hole_barrier_eV": 0.88, "interface_energy_J_per_m2": -3.23, "depth_of_the_deepest_atom_whose_bonding_differs_from_the_bulks_angstrom": 4.3, "k_mesh": [4, 4, 1], "largest_force_eV_per_angstrom": 0.064, "relaxation_settled": true, "thickest_mixed_layer_angstrom": 5.8, "contact_atoms": 49, "contact_atoms_over_3.6_angstrom_from_the_semiconductors": 14, "structure_from_the_learned_potential": {"lattice_angstrom": [[4.319, 6.108, 0.0], [-8.638, 6.108, 0.0], [0.787, 3.101, 42.441]], "species": ["Sc", "Sc", "Sc", "Sc", "Sc", "Sc", "Sc", "Sc", "As", "As", "As", "In", "Sc", "In", "As", "Sc", "Sc", "Sc", "In", "Sc", "As", "As", "Sc", "As", "Sc", "As", "As", "Sc", "In", "In", "Sc", "As", "In", "In", "As", "In", "As", "As", "In", "In", "In", "As", "In", "As", "In", "As", "In", "As", "In", "As", "In", "As", "In", "As", "In", "As", "In", "As", "In", "As", "In", "As", "In", "As", "In", "As", "In", "As", "In", "As", "In", "As", "In", "As", "In", "As", "As", "In", "As", "In", "As", "In", "In", "In", "As", "As", "In", "As", "In", "As", "In", "Sc", "Sc", "Sc", "Sc", "As", "As", "As", "As", "Sc", "Sc", "Sc", "Sc", "In", "In", "As", "As", "Sc", "As", "Sc", "Sc", "Sc", "Sc", "Sc", "Sc", "Sc", "Sc", "Sc", "Sc", "Sc", "Sc", "Sc", "Sc", "Sc", "Sc", "Sc", "Sc", "Sc", "Sc", "Sc", "Sc", "Sc"], "cartesian_positions_angstrom": [[-1.307, 5.213, -17.543], [-3.772, 11.036, -17.395], [-2.083, 8.257, -17.405], [-0.123, 2.051, -17.391], [1.176, 7.71, -17.074], [1.791, 4.617, -17.023], [-4.832, 4.771, -16.948], [-5.357, 7.972, -16.82], [-3.214, 6.486, -15.745], [-6.973, 6.272, -15.438], [-0.296, 8.888, -15.188], [0.194, 5.978, -14.881], [-2.228, 4.012, -14.834], [0.566, 2.945, -14.624], [-5.295, 9.788, -14.744], [3.306, 6.397, -14.528], [-2.64, 9.776, -14.408], [-5.434, 7.145, -13.387], [-2.296, 6.828, -13.056], [0.353, 8.221, -12.638], [-2.359, 4.098, -12.167], [-6.411, 4.825, -12.128], [0.174, 4.985, -11.972], [2.431, 6.472, -11.946], [-4.926, 10.208, -11.875], [1.33, 2.521, -11.752], [-4.074, 7.738, -10.99], [-1.183, 2.387, -10.322], [-1.298, 7.312, -10.246], [-4.438, 4.013, -10.167], [-6.372, 6.587, -10.126], [-0.428, 4.741, -9.335], [2.127, 3.89, -9.273], [-3.297, 9.886, -9.185], [-2.155, 1.724, -7.768], [-4.314, 5.866, -7.735], [-2.333, 7.699, -7.644], [-6.509, 7.644, -7.65], [4.193, 6.122, -7.534], [0.043, 6.346, -7.29], [-2.16, 9.162, -5.399], [-4.319, 4.581, -5.399], [-6.478, 9.162, -5.399], [-4.319, 10.689, -5.399], [-2.16, 3.054, -5.399], [0.0, 4.581, -5.399], [-4.319, 6.108, -3.239], [-2.16, 7.635, -3.239], [-8.638, 6.108, -3.239], [-6.478, 7.635, -3.239], [0.0, 6.108, -3.239], [-2.16, 1.527, -3.239], [-2.16, 9.162, -1.08], [-4.319, 4.581, -1.08], [-6.478, 9.162, -1.08], [-4.319, 10.689, -1.08], [-2.16, 3.054, -1.08], [0.0, 4.581, -1.08], [-4.319, 6.108, 1.08], [-2.16, 7.635, 1.08], [-8.638, 6.108, 1.08], [-6.478, 7.635, 1.08], [0.0, 6.108, 1.08], [-2.16, 1.527, 1.08], [-2.16, 9.162, 3.239], [-4.319, 4.581, 3.239], [-6.478, 9.162, 3.239], [-4.319, 10.689, 3.239], [-2.16, 3.054, 3.239], [0.0, 4.581, 3.239], [-4.319, 6.108, 5.399], [-2.16, 7.635, 5.399], [-8.638, 6.108, 5.399], [-6.478, 7.635, 5.399], [0.0, 6.108, 5.399], [-2.16, 1.527, 5.399], [0.034, 4.548, 7.487], [-2.163, 3.106, 7.496], [-4.3, 10.634, 7.527], [-2.138, 9.128, 7.567], [-4.341, 4.602, 7.614], [-6.46, 9.098, 7.639], [-0.078, 6.319, 9.412], [-0.019, 0.051, 9.534], [-2.189, 1.659, 9.698], [-2.324, 7.703, 9.838], [-4.464, 5.904, 9.92], [-6.511, 7.773, 10.087], [-0.0, 4.249, 11.279], [-4.098, 10.941, 11.876], [-0.778, 9.657, 11.94], [-1.039, 1.58, 12.078], [-1.712, 6.719, 12.217], [-6.35, 6.232, 12.488], [-6.088, 9.352, 12.497], [-2.247, 4.077, 12.946], [1.451, 5.937, 13.152], [-4.118, 7.473, 13.166], [0.793, 1.829, 14.151], [0.597, 8.265, 14.267], [3.899, 5.56, 14.463], [-0.114, 4.35, 14.651], [-3.443, 5.636, 15.018], [-1.824, 10.489, 15.157], [-4.562, 8.805, 15.472], [-1.019, 6.687, 15.654], [-2.41, 3.205, 16.303], [-0.003, 1.942, 16.903], [3.0, 5.918, 16.964], [-2.471, 7.892, 17.504], [-3.405, 10.802, 17.567], [0.831, 7.179, 17.663], [-1.21, 4.951, 17.721], [-4.501, 4.089, 17.832], [-5.445, 6.998, 17.838], [2.038, 3.803, 17.926], [3.228, 5.952, 19.794], [-2.117, 2.928, 19.949], [-3.201, 5.974, 20.034], [-4.276, 9.014, 20.088], [0.169, 5.178, 20.43], [-0.94, 8.21, 20.305], [-6.326, 5.148, 20.37], [1.165, 2.049, 20.258], [1.426, 7.112, 22.497], [-3.939, 4.055, 22.516], [-5.113, 7.132, 22.539], [2.48, 4.011, 22.543], [-1.776, 6.396, 22.87], [-2.834, 9.456, 22.931], [-8.332, 6.296, 22.752], [-0.695, 3.289, 22.865]]}, "structure_relaxed_in_r2scan": {"lattice_angstrom": [[4.319, 6.108, 0.0], [-8.638, 6.108, 0.0], [0.601, 3.196, 42.444]], "species": ["Sc", "Sc", "Sc", "Sc", "Sc", "Sc", "Sc", "Sc", "As", "As", "As", "In", "Sc", "In", "As", "Sc", "Sc", "Sc", "In", "Sc", "As", "As", "Sc", "As", "Sc", "As", "As", "Sc", "In", "In", "Sc", "As", "In", "In", "As", "In", "As", "As", "In", "In", "In", "As", "In", "As", "In", "As", "In", "As", "In", "As", "In", "As", "In", "As", "In", "As", "In", "As", "In", "As", "In", "As", "In", "As", "In", "As", "In", "As", "In", "As", "In", "As", "In", "As", "In", "As", "As", "In", "As", "In", "As", "In", "In", "In", "As", "As", "In", "As", "In", "As", "In", "Sc", "Sc", "Sc", "Sc", "As", "As", "As", "As", "Sc", "Sc", "Sc", "Sc", "In", "In", "As", "As", "Sc", "As", "Sc", "Sc", "Sc", "Sc", "Sc", "Sc", "Sc", "Sc", "Sc", "Sc", "Sc", "Sc", "Sc", "Sc", "Sc", "Sc", "Sc", "Sc", "Sc", "Sc", "Sc", "Sc", "Sc"], "cartesian_positions_angstrom": [[-1.271, 4.996, -17.505], [-3.69, 10.947, -17.427], [-1.901, 8.188, -17.416], [0.073, 1.89, -17.451], [1.363, 7.855, -16.983], [1.8, 4.739, -16.991], [-4.868, 4.82, -16.911], [-5.288, 8.056, -16.798], [-3.169, 6.501, -15.877], [-6.951, 6.296, -15.46], [-0.273, 8.959, -15.172], [0.201, 6.084, -14.895], [-2.254, 4.156, -14.712], [0.448, 3.056, -14.768], [-5.271, 9.844, -14.713], [3.366, 6.454, -14.493], [-2.613, 9.841, -14.373], [-5.531, 7.212, -13.319], [-2.334, 6.879, -13.063], [0.284, 8.253, -12.614], [-2.402, 4.131, -12.103], [-6.431, 4.861, -12.068], [0.126, 4.946, -12.017], [2.334, 6.489, -11.942], [-4.951, 10.261, -11.821], [1.255, 2.51, -11.751], [-4.115, 7.764, -10.947], [-1.216, 2.39, -10.298], [-1.323, 7.275, -10.252], [-4.441, 4.008, -10.059], [-6.437, 6.629, -10.077], [-0.44, 4.718, -9.314], [2.123, 3.812, -9.242], [-3.163, 9.833, -9.167], [-2.186, 1.761, -7.736], [-4.33, 5.885, -7.74], [-2.29, 7.627, -7.575], [-6.545, 7.603, -7.588], [4.102, 6.041, -7.682], [0.067, 6.329, -7.315], [-2.16, 9.162, -5.399], [-4.319, 4.581, -5.399], [-6.478, 9.162, -5.399], [-4.319, 10.689, -5.399], [-2.16, 3.054, -5.399], [0.0, 4.581, -5.399], [-4.319, 6.108, -3.239], [-2.16, 7.635, -3.239], [-8.638, 6.108, -3.239], [-6.478, 7.635, -3.239], [0.0, 6.108, -3.239], [-2.16, 1.527, -3.239], [-2.16, 9.162, -1.08], [-4.319, 4.581, -1.08], [-6.478, 9.162, -1.08], [-4.319, 10.689, -1.08], [-2.16, 3.054, -1.08], [0.0, 4.581, -1.08], [-4.319, 6.108, 1.08], [-2.16, 7.635, 1.08], [-8.638, 6.108, 1.08], [-6.478, 7.635, 1.08], [0.0, 6.108, 1.08], [-2.16, 1.527, 1.08], [-2.16, 9.162, 3.239], [-4.319, 4.581, 3.239], [-6.478, 9.162, 3.239], [-4.319, 10.689, 3.239], [-2.16, 3.054, 3.239], [0.0, 4.581, 3.239], [-4.319, 6.108, 5.399], [-2.16, 7.635, 5.399], [-8.638, 6.108, 5.399], [-6.478, 7.635, 5.399], [0.0, 6.108, 5.399], [-2.16, 1.527, 5.399], [0.039, 4.59, 7.498], [-2.147, 3.125, 7.494], [-4.288, 10.643, 7.524], [-2.104, 9.149, 7.566], [-4.317, 4.64, 7.624], [-6.463, 9.113, 7.663], [-0.074, 6.335, 9.482], [-0.0, 0.049, 9.559], [-2.163, 1.662, 9.657], [-2.315, 7.746, 9.83], [-4.462, 5.873, 10.03], [-6.508, 7.774, 10.073], [-0.061, 4.226, 11.253], [-4.093, 10.884, 11.858], [-1.013, 9.609, 11.858], [-1.111, 1.581, 12.076], [-1.795, 6.687, 12.214], [-6.371, 6.218, 12.54], [-6.141, 9.354, 12.483], [-2.33, 4.084, 12.866], [1.421, 5.955, 13.152], [-4.157, 7.504, 13.189], [0.738, 1.799, 14.077], [0.487, 8.365, 14.213], [3.857, 5.535, 14.464], [-0.182, 4.327, 14.59], [-3.468, 5.632, 15.037], [-1.85, 10.508, 15.201], [-4.612, 8.807, 15.515], [-1.04, 6.671, 15.57], [-2.362, 3.156, 16.225], [0.151, 2.019, 16.779], [3.182, 5.989, 17.006], [-2.413, 7.896, 17.472], [-3.296, 10.791, 17.688], [0.891, 7.113, 17.547], [-1.209, 4.911, 17.703], [-4.429, 4.077, 17.836], [-5.36, 7.02, 17.851], [2.056, 3.875, 17.848], [3.228, 5.874, 19.828], [-2.11, 2.889, 20.002], [-3.172, 5.894, 20.014], [-4.189, 8.988, 20.174], [0.209, 5.156, 20.403], [-0.901, 8.173, 20.25], [-6.217, 5.141, 20.429], [1.2, 2.021, 20.206], [1.44, 7.01, 22.532], [-3.938, 3.934, 22.602], [-5.107, 7.067, 22.546], [2.456, 3.874, 22.568], [-1.828, 6.369, 22.761], [-2.834, 9.46, 23.022], [-8.368, 6.271, 22.668], [-0.733, 3.296, 22.864]]}}, {"contact_face": "(10-11)", "contact_strains_percent": [5.6, -5.1], "area_angstrom2": 79.1, "formula": "As41In34Sc42", "electron_barrier_eV": -0.8, "hole_barrier_eV": 1.05, "interface_energy_J_per_m2": -3.01, "rough_electron_barriers_at_the_semiconductors_upper_and_lower_faces_from_the_field_in_its_middle_eV": [-0.9, -0.7], "depth_of_the_deepest_atom_whose_bonding_differs_from_the_bulks_angstrom": 4.6, "k_mesh": [4, 4, 1], "largest_force_eV_per_angstrom": 0.062, "relaxation_settled": true, "thickest_mixed_layer_angstrom": 4.6, "contact_atoms": 42, "contact_atoms_over_3.6_angstrom_from_the_semiconductors": 8, "structure_from_the_learned_potential": {"lattice_angstrom": [[4.319, 6.108, 0.0], [-8.638, 6.108, 0.0], [0.097, 0.405, 37.26]], "species": ["Sc", "Sc", "Sc", "Sc", "Sc", "Sc", "Sc", "Sc", "As", "As", "In", "As", "As", "As", "Sc", "Sc", "Sc", "Sc", "Sc", "Sc", "In", "As", "In", "In", "As", "In", "As", "As", "In", "In", "In", "As", "In", "As", "In", "As", "In", "As", "In", "As", "In", "As", "In", "As", "In", "As", "In", "As", "In", "As", "In", "As", "In", "As", "In", "As", "In", "As", "In", "As", "In", "As", "In", "As", "In", "As", "As", "In", "As", "In", "In", "As", "In", "In", "In", "As", "As", "As", "In", "As", "Sc", "As", "Sc", "Sc", "Sc", "Sc", "Sc", "In", "As", "As", "As", "Sc", "Sc", "Sc", "As", "Sc", "Sc", "As", "Sc", "In", "As", "Sc", "Sc", "Sc", "Sc", "Sc", "Sc", "Sc", "Sc", "Sc", "Sc", "Sc", "Sc", "Sc", "Sc", "Sc", "Sc"], "cartesian_positions_angstrom": [[-5.175, 6.764, -14.22], [0.219, 0.884, -14.178], [1.169, 6.945, -14.158], [-0.802, 9.735, -14.274], [-4.033, 9.66, -14.007], [-2.058, 6.849, -13.994], [-1.927, 3.788, -13.727], [1.23, 3.817, -13.533], [-3.934, 5.079, -12.328], [-6.637, 7.736, -12.227], [3.298, 5.29, -12.242], [-0.301, 5.728, -12.109], [-1.626, 1.866, -11.94], [-2.851, 8.496, -11.883], [-0.062, 8.521, -11.699], [-6.6, 5.124, -11.652], [-5.222, 8.949, -10.379], [-2.348, 6.276, -10.36], [0.406, 1.52, -10.12], [1.674, 6.409, -10.002], [-0.095, 4.238, -9.619], [-4.239, 11.205, -9.615], [-2.856, 3.441, -9.364], [-1.574, 9.625, -9.237], [-6.295, 7.861, -7.87], [-4.42, 5.853, -7.776], [-2.283, 7.611, -7.624], [-2.049, 1.53, -7.584], [-0.06, 6.154, -7.486], [-8.363, 6.308, -7.251], [-2.16, 9.162, -5.399], [-4.319, 4.581, -5.399], [-6.478, 9.162, -5.399], [-4.319, 10.689, -5.399], [-2.16, 3.054, -5.399], [0.0, 4.581, -5.399], [-4.319, 6.108, -3.239], [-2.16, 7.635, -3.239], [-8.638, 6.108, -3.239], [-6.478, 7.635, -3.239], [0.0, 6.108, -3.239], [-2.16, 1.527, -3.239], [-2.16, 9.162, -1.08], [-4.319, 4.581, -1.08], [-6.478, 9.162, -1.08], [-4.319, 10.689, -1.08], [-2.16, 3.054, -1.08], [0.0, 4.581, -1.08], [-4.319, 6.108, 1.08], [-2.16, 7.635, 1.08], [-8.638, 6.108, 1.08], [-6.478, 7.635, 1.08], [0.0, 6.108, 1.08], [-2.16, 1.527, 1.08], [-2.16, 9.162, 3.239], [-4.319, 4.581, 3.239], [-6.478, 9.162, 3.239], [-4.319, 10.689, 3.239], [-2.16, 3.054, 3.239], [0.0, 4.581, 3.239], [-4.319, 6.108, 5.399], [-2.16, 7.635, 5.399], [-8.638, 6.108, 5.399], [-6.478, 7.635, 5.399], [0.0, 6.108, 5.399], [-2.16, 1.527, 5.399], [-4.354, 4.513, 7.501], [2.155, 3.063, 7.533], [-4.315, 10.663, 7.534], [-2.182, 9.105, 7.562], [-2.138, 3.073, 7.557], [0.024, 4.609, 7.613], [-0.048, 0.23, 9.418], [-4.457, 6.078, 9.559], [0.088, 6.275, 9.64], [-2.247, 7.548, 9.782], [-6.505, 7.787, 9.865], [-2.113, 1.827, 9.988], [-4.225, 4.049, 11.555], [-4.463, 10.757, 11.57], [-2.653, 9.022, 11.979], [0.13, 4.971, 12.091], [-6.444, 6.14, 12.148], [2.09, 3.117, 12.228], [-2.41, 6.17, 12.251], [2.436, 6.392, 12.218], [-1.683, 3.216, 12.823], [-0.058, 7.805, 13.104], [-4.537, 7.773, 13.514], [0.249, 1.425, 13.556], [-5.828, 4.217, 13.923], [-4.073, 10.878, 14.572], [-0.245, 5.642, 15.027], [-4.381, 5.758, 15.396], [-2.298, 4.033, 15.427], [-6.565, 8.368, 15.525], [-1.398, 1.52, 15.734], [2.13, 4.972, 15.888], [-0.434, 8.703, 15.862], [-3.53, 8.387, 16.416], [-6.967, 5.987, 16.572], [0.116, 3.94, 17.844], [-3.084, 3.856, 18.02], [-5.195, 10.255, 18.087], [-1.955, 10.124, 18.2], [0.334, 1.002, 18.556], [1.356, 6.762, 18.258], [-5.118, 6.92, 18.379], [-1.763, 6.764, 18.141], [-1.506, 2.627, 20.592], [-0.377, 8.514, 20.46], [1.846, 2.729, 20.665], [-3.539, 8.685, 20.56], [3.079, 5.537, 20.957], [-0.127, 5.389, 20.793], [-6.652, 5.573, 20.897], [-3.35, 5.451, 20.726]]}, "structure_relaxed_in_r2scan": {"lattice_angstrom": [[4.319, 6.108, 0.0], [-8.638, 6.108, 0.0], [0.006, 0.339, 37.199]], "species": ["Sc", "Sc", "Sc", "Sc", "Sc", "Sc", "Sc", "Sc", "As", "As", "In", "As", "As", "As", "Sc", "Sc", "Sc", "Sc", "Sc", "Sc", "In", "As", "In", "In", "As", "In", "As", "As", "In", "In", "In", "As", "In", "As", "In", "As", "In", "As", "In", "As", "In", "As", "In", "As", "In", "As", "In", "As", "In", "As", "In", "As", "In", "As", "In", "As", "In", "As", "In", "As", "In", "As", "In", "As", "In", "As", "As", "In", "As", "In", "In", "As", "In", "In", "In", "As", "As", "As", "In", "As", "Sc", "As", "Sc", "Sc", "Sc", "Sc", "Sc", "In", "As", "As", "As", "Sc", "Sc", "Sc", "As", "Sc", "Sc", "As", "Sc", "In", "As", "Sc", "Sc", "Sc", "Sc", "Sc", "Sc", "Sc", "Sc", "Sc", "Sc", "Sc", "Sc", "Sc", "Sc", "Sc", "Sc"], "cartesian_positions_angstrom": [[-5.136, 6.862, -14.123], [0.237, 0.883, -14.142], [1.181, 6.894, -14.098], [-0.727, 9.79, -14.343], [-3.937, 9.766, -14.065], [-2.026, 6.852, -14.014], [-1.932, 3.785, -13.663], [1.274, 3.778, -13.463], [-3.98, 5.046, -12.266], [-6.693, 7.666, -12.137], [3.355, 5.256, -12.207], [-0.33, 5.687, -12.055], [-1.7, 1.871, -11.874], [-2.985, 8.412, -11.935], [-0.177, 8.485, -11.73], [-6.615, 5.067, -11.585], [-5.26, 8.912, -10.356], [-2.41, 6.304, -10.348], [0.331, 1.508, -10.087], [1.645, 6.287, -10.072], [-0.14, 4.21, -9.537], [-4.265, 11.179, -9.585], [-2.845, 3.392, -9.394], [-1.554, 9.479, -9.25], [-6.304, 7.891, -7.821], [-4.488, 5.814, -7.874], [-2.308, 7.591, -7.539], [-2.053, 1.509, -7.57], [-0.066, 6.188, -7.497], [-8.374, 6.321, -7.25], [-2.16, 9.162, -5.399], [-4.319, 4.581, -5.399], [-6.478, 9.162, -5.399], [-4.319, 10.689, -5.399], [-2.16, 3.054, -5.399], [0.0, 4.581, -5.399], [-4.319, 6.108, -3.239], [-2.16, 7.635, -3.239], [-8.638, 6.108, -3.239], [-6.478, 7.635, -3.239], [0.0, 6.108, -3.239], [-2.16, 1.527, -3.239], [-2.16, 9.162, -1.08], [-4.319, 4.581, -1.08], [-6.478, 9.162, -1.08], [-4.319, 10.689, -1.08], [-2.16, 3.054, -1.08], [0.0, 4.581, -1.08], [-4.319, 6.108, 1.08], [-2.16, 7.635, 1.08], [-8.638, 6.108, 1.08], [-6.478, 7.635, 1.08], [0.0, 6.108, 1.08], [-2.16, 1.527, 1.08], [-2.16, 9.162, 3.239], [-4.319, 4.581, 3.239], [-6.478, 9.162, 3.239], [-4.319, 10.689, 3.239], [-2.16, 3.054, 3.239], [0.0, 4.581, 3.239], [-4.319, 6.108, 5.399], [-2.16, 7.635, 5.399], [-8.638, 6.108, 5.399], [-6.478, 7.635, 5.399], [0.0, 6.108, 5.399], [-2.16, 1.527, 5.399], [-4.346, 4.534, 7.515], [2.167, 3.065, 7.56], [-4.308, 10.682, 7.536], [-2.172, 9.108, 7.6], [-2.134, 3.071, 7.594], [0.031, 4.614, 7.595], [-0.092, 0.243, 9.464], [-4.476, 6.106, 9.614], [0.09, 6.243, 9.684], [-2.228, 7.538, 9.777], [-6.546, 7.79, 9.85], [-2.156, 1.867, 10.028], [-4.255, 3.941, 11.428], [-4.437, 10.735, 11.533], [-2.664, 8.98, 11.999], [0.124, 4.968, 12.097], [-6.437, 6.113, 12.166], [2.107, 3.115, 12.206], [-2.543, 6.122, 12.325], [2.465, 6.36, 12.27], [-1.71, 3.193, 12.757], [-0.065, 7.729, 13.068], [-4.567, 7.774, 13.53], [0.28, 1.468, 13.524], [-5.78, 4.187, 13.91], [-3.973, 10.899, 14.634], [-0.233, 5.524, 14.965], [-4.46, 5.76, 15.481], [-2.353, 4.012, 15.348], [-6.561, 8.437, 15.556], [-1.251, 1.573, 15.778], [2.176, 5.05, 15.849], [-0.387, 8.625, 15.802], [-3.484, 8.408, 16.393], [-7.037, 6.075, 16.633], [0.185, 4.015, 17.84], [-3.045, 3.823, 17.973], [-5.077, 10.41, 18.058], [-1.854, 10.148, 18.135], [0.331, 1.187, 18.617], [1.365, 6.822, 18.231], [-5.119, 7.048, 18.393], [-1.771, 6.761, 18.125], [-1.556, 2.671, 20.638], [-0.36, 8.394, 20.416], [1.855, 2.827, 20.696], [-3.514, 8.705, 20.52], [3.027, 5.612, 20.929], [-0.173, 5.355, 20.746], [-6.721, 5.64, 20.842], [-3.408, 5.454, 20.646]]}}, {"contact_face": "(10-10)", "contact_strains_percent": [5.9, -3.8], "area_angstrom2": 52.8, "formula": "As29In24Sc30", "electron_barrier_eV": -0.71, "hole_barrier_eV": 0.96, "interface_energy_J_per_m2": -2.89, "depth_of_the_deepest_atom_whose_bonding_differs_from_the_bulks_angstrom": 4.3, "k_mesh": [4, 4, 1], "largest_force_eV_per_angstrom": 0.114, "relaxation_settled": true, "thickest_mixed_layer_angstrom": 4.8, "contact_atoms": 30, "contact_atoms_over_3.6_angstrom_from_the_semiconductors": 7, "structure_from_the_learned_potential": {"lattice_angstrom": [[0.0, 6.108, 0.0], [-8.638, 0.0, 0.0], [-2.894, -1.39, 39.872]], "species": ["As", "Sc", "As", "Sc", "Sc", "Sc", "As", "Sc", "In", "Sc", "As", "As", "Sc", "Sc", "In", "As", "In", "As", "As", "In", "In", "In", "As", "In", "As", "In", "As", "In", "As", "In", "As", "In", "As", "In", "As", "In", "As", "In", "As", "In", "As", "In", "As", "In", "As", "As", "In", "In", "As", "In", "In", "As", "As", "As", "In", "In", "As", "Sc", "Sc", "As", "In", "Sc", "Sc", "As", "As", "Sc", "Sc", "Sc", "Sc", "Sc", "Sc", "Sc", "Sc", "Sc", "Sc", "Sc", "Sc", "Sc", "Sc", "Sc", "Sc", "Sc", "Sc"], "cartesian_positions_angstrom": [[-5.638, 4.815, -14.947], [-2.954, 3.813, -14.743], [-0.226, 2.248, -14.988], [-2.478, 0.762, -14.621], [-8.191, 5.606, -13.916], [-6.154, 2.324, -14.05], [-1.975, 5.145, -12.66], [-4.876, 5.394, -12.341], [-3.663, 2.142, -12.291], [-0.624, 2.591, -12.311], [-7.122, 4.043, -12.004], [-7.191, 0.845, -11.824], [-2.153, 0.074, -10.201], [-5.811, 2.505, -10.237], [-2.288, 3.078, -9.774], [-4.355, 4.768, -9.711], [-8.238, 4.125, -9.472], [-6.507, 1.746, -7.715], [-2.168, 1.453, -7.627], [-8.509, 0.039, -7.528], [-4.474, 0.066, -7.44], [-2.16, 3.054, -5.399], [-4.319, 4.581, -5.399], [-6.478, 3.054, -5.399], [0.0, 4.581, -5.399], [0.0, 0.0, -3.239], [-2.16, 1.527, -3.239], [-4.319, 0.0, -3.239], [-6.478, 1.527, -3.239], [-6.478, 3.054, -1.08], [0.0, 4.581, -1.08], [-2.16, 3.054, -1.08], [-4.319, 4.581, -1.08], [-4.319, 0.0, 1.08], [-6.478, 1.527, 1.08], [0.0, 0.0, 1.08], [-2.16, 1.527, 1.08], [-2.16, 3.054, 3.239], [-4.319, 4.581, 3.239], [-6.478, 3.054, 3.239], [0.0, 4.581, 3.239], [0.0, 0.0, 5.399], [-2.16, 1.527, 5.399], [-4.319, 0.0, 5.399], [-6.478, 1.527, 5.399], [-0.01, 4.519, 7.483], [-6.499, 3.055, 7.526], [-2.184, 3.027, 7.569], [-4.335, 4.576, 7.623], [-8.4, 6.038, 9.55], [-4.406, 0.24, 9.574], [-1.99, 1.363, 9.679], [-6.506, 1.827, 9.873], [-8.412, 4.666, 11.868], [-1.91, 2.825, 11.914], [-4.787, 3.398, 11.997], [-4.862, 6.035, 12.197], [-2.191, 5.81, 12.39], [-7.248, 1.162, 12.563], [-6.137, 2.811, 14.307], [-1.159, 1.625, 14.519], [-8.344, 4.405, 14.548], [-4.232, 0.97, 14.562], [-2.509, 4.409, 14.829], [-6.355, 5.861, 15.597], [-4.728, 3.902, 16.37], [-7.611, 1.873, 16.605], [-1.959, 6.066, 16.864], [-1.805, 3.006, 17.299], [-4.84, 0.845, 17.664], [-7.668, 4.926, 17.714], [-6.195, 2.879, 19.524], [-3.398, 4.898, 19.487], [-0.41, 0.964, 19.525], [-0.487, 3.986, 20.373], [-6.322, 5.94, 20.349], [-3.19, 1.863, 20.256], [-7.684, 2.066, 22.457], [-4.787, 3.954, 22.265], [-1.937, 5.866, 22.486], [-1.944, 2.717, 23.174], [-7.606, 5.164, 23.164], [-4.761, 0.953, 22.646]]}, "structure_relaxed_in_r2scan": {"lattice_angstrom": [[0.0, 6.108, 0.0], [-8.638, 0.0, 0.0], [-2.935, -1.439, 39.897]], "species": ["As", "Sc", "As", "Sc", "Sc", "Sc", "As", "Sc", "In", "Sc", "As", "As", "Sc", "Sc", "In", "As", "In", "As", "As", "In", "In", "In", "As", "In", "As", "In", "As", "In", "As", "In", "As", "In", "As", "In", "As", "In", "As", "In", "As", "In", "As", "In", "As", "In", "As", "As", "In", "In", "As", "In", "In", "As", "As", "As", "In", "In", "As", "Sc", "Sc", "As", "In", "Sc", "Sc", "As", "As", "Sc", "Sc", "Sc", "Sc", "Sc", "Sc", "Sc", "Sc", "Sc", "Sc", "Sc", "Sc", "Sc", "Sc", "Sc", "Sc", "Sc", "Sc"], "cartesian_positions_angstrom": [[-5.612, 4.957, -14.992], [-2.968, 3.762, -14.711], [-0.26, 2.309, -15.004], [-2.477, 0.745, -14.669], [-8.185, 5.595, -13.887], [-6.145, 2.46, -14.042], [-2.015, 5.15, -12.638], [-4.932, 5.443, -12.269], [-3.65, 2.158, -12.286], [-0.575, 2.564, -12.298], [-7.129, 4.052, -12.054], [-7.174, 0.856, -11.837], [-2.176, 0.079, -10.174], [-5.882, 2.564, -10.241], [-2.36, 3.064, -9.771], [-4.387, 4.798, -9.67], [-8.318, 4.001, -9.447], [-6.493, 1.739, -7.69], [-2.181, 1.473, -7.588], [-8.514, 0.024, -7.614], [-4.474, 0.099, -7.415], [-2.16, 3.054, -5.399], [-4.319, 4.581, -5.399], [-6.478, 3.054, -5.399], [0.0, 4.581, -5.399], [0.0, 0.0, -3.239], [-2.16, 1.527, -3.239], [-4.319, 0.0, -3.239], [-6.478, 1.527, -3.239], [-6.478, 3.054, -1.08], [0.0, 4.581, -1.08], [-2.16, 3.054, -1.08], [-4.319, 4.581, -1.08], [-4.319, 0.0, 1.08], [-6.478, 1.527, 1.08], [0.0, 0.0, 1.08], [-2.16, 1.527, 1.08], [-2.16, 3.054, 3.239], [-4.319, 4.581, 3.239], [-6.478, 3.054, 3.239], [0.0, 4.581, 3.239], [0.0, 0.0, 5.399], [-2.16, 1.527, 5.399], [-4.319, 0.0, 5.399], [-6.478, 1.527, 5.399], [-0.005, 4.534, 7.467], [-6.499, 3.062, 7.551], [-2.188, 3.068, 7.556], [-4.346, 4.608, 7.617], [-8.421, 6.068, 9.557], [-4.377, 0.268, 9.61], [-1.987, 1.417, 9.593], [-6.499, 1.829, 9.877], [-8.44, 4.711, 11.86], [-1.895, 2.737, 11.912], [-4.746, 3.329, 11.99], [-4.821, 5.974, 12.207], [-2.175, 5.732, 12.559], [-7.186, 1.101, 12.658], [-6.096, 2.819, 14.337], [-1.142, 1.62, 14.509], [-8.303, 4.377, 14.547], [-4.204, 1.006, 14.568], [-2.476, 4.327, 14.846], [-6.359, 5.883, 15.617], [-4.721, 3.928, 16.396], [-7.647, 1.866, 16.613], [-1.973, 6.062, 16.87], [-1.827, 3.003, 17.295], [-4.866, 0.856, 17.678], [-7.673, 4.867, 17.728], [-6.194, 2.885, 19.571], [-3.405, 4.869, 19.515], [-0.397, 0.981, 19.544], [-0.497, 4.035, 20.368], [-6.325, 5.923, 20.344], [-3.18, 1.839, 20.265], [-7.681, 2.16, 22.454], [-4.793, 3.917, 22.284], [-1.981, 5.818, 22.519], [-1.954, 2.662, 23.149], [-7.63, 5.291, 23.124], [-4.804, 0.93, 22.646]]}}], "notes_on_the_results": {"notes": ["in cells 1, 2 and 3 the two interfaces together are rich in the semiconductor's anions, as the search could choose among a face's endings and add atoms; a real contact with fewer to draw on could have another barrier", "at electron barriers under 0.11 eV the Fermi level is inside r²SCAN's own conduction band, whose electrons may hold the barrier up", "in all of its cells the two crystals have mixed, so the interface isn't abrupt: the barrier there is that of the mixed layer found, and not of the contact's own crystal and face, and the interface energy includes the heat of that reaction, as far as this thin cell and short search let it go", "the search could add or remove atoms at the chemical potentials given, as if from a reservoir, and the interface energy includes what that gained; had the two crystals been their only source, with pure elements left over, the same cells would give −2.76 J/m², or less if those elements reacted in turn"]}, "run_times": ["structure search with the learned potential PET-MAD, 7 runs (83 to 159 atoms): 551 to 944 s each on 16 vCPUs (AMD EPYC).", "r²SCAN relaxation in our DFT code, 3 runs (83 to 132 atoms): 91 to 396 s each on 16 vCPUs (AMD EPYC).", "r²SCAN single point in our DFT code (132 atoms): 339 s on 60 vCPUs (AMD EPYC).", "r²SCAN single point in our DFT code, 2 runs (83 to 117 atoms): 144 to 308 s each on 16 vCPUs (AMD EPYC)."]}